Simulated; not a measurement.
{"formula": "Bi4Co6O19", "space_group": "R3", "property": "band gap", "method": {"name": "HSE06, without phonons or spin–orbit coupling", "program": "dft", "known_error": "In our tests HSE06 and r²SCAN disagreed on which magnets are half-metals, as on Co₂MnSi and Co₂FeSi, and we have no test of one spin's gap against measurement."}, "notes": ["HSE06 exaggerates a metal's splitting of the spins, and can make a half-metal of one that really has no such gap, or no moments.", "The calculation keeps the crystal's symmetry, so it could miss a gap that needs orbitals or charges to order, or atoms to pair.", "The remaining notes are on the crystal's structure and ground state.", "r²SCAN+U can choose the wrong magnetic order, or give one to a crystal that really has none.", "With a U, an order of the d orbitals can distort a crystal far more than it really does."], "caution": "The crystal's structure or ground state is in some doubt; see the notes after the results.", "values": {"band_gap_eV": 0.0, "gap_of_one_spin_eV": 2.51, "sizes_of_the_largest_moments_within_atomic_spheres_μB": {"Co": 0.9, "O": 0.26}}, "structure": {"cell": {"a": 12.048, "c": 7.47}, "sites": [["Bi", "3a", 0, 0, 0], ["Bi", "9b", 0.1082, 0.5555, 0.2384], ["Co", "9b", 0.0532, 0.604, 0.796], ["Co", "9b", 0.113, 0.3833, 0.9151], ["O", "3a", 0, 0, 0.6834], ["O", "9b", 0.0295, 0.355, 0.4009], ["O", "9b", 0.043, 0.7019, 0.3501], ["O", "9b", 0.0702, 0.186, 0.2564], ["O", "9b", 0.0984, 0.5473, 0.5883], ["O", "9b", 0.1984, 0.7582, 0.7445], ["O", "9b", 0.213, 0.7825, 0.119]], "relaxed_in": "r²SCAN+U (U = 2.3 eV on Co)", "starting_structure": "a calculated one from the Alexandria database"}, "ground_state": {"method": "r²SCAN+U", "program": "dft", "energy_above_hull_meV_per_atom": 135, "band_gap_eV": 0.0, "band_gap_with_spin_orbit_eV": 0.0, "magnetic_order": "ferromagnetic", "kind_of_order_is_decided_in_this_method": false}, "notes_on_the_results": {"notes": ["It is a half-metal in HSE06: the majority spin has a gap of 2.51 eV, with the Fermi level about 0.5 eV above the gap's lower edge.", "In r²SCAN+U it is a half-metal too.", "The remaining notes are on the crystal's structure and ground state.", "The crystal's relaxation began in space group I23 with 29 atoms in the primitive cell, and didn't keep that symmetry.", "The magnetic order is undecided, since the lowest states are too close to rank with confidence.", "The ground state's Fermi level lies about 0.3 eV below a gap of about 0.7 eV, with 2 holes between them for every 29 atoms.", "The crystal comes out as a metal with its U, which suits insulators: a U favours moments, and an order of charges or orbitals that would open a gap can be missed."]}, "run_times": {"this_property": ["HSE06 single point with band energies, 2 runs (29 atoms, 4×4×4 k-mesh, bands at 6 k-points, spin-polarised): 4.0 min each on 32 vCPUs (AMD EPYC).", "PBEsol+U single point, 6 runs (29 atoms, 2×2×2 k-mesh, spin-polarised): 13 to 16 s each on 4 vCPUs (AMD EPYC), summing to 86 s.", "PBEsol+U search for the lowest filling of the orbitals (29 atoms, 2×2×2 k-mesh, spin-polarised, light settings): 8.2 min on 4 vCPUs (AMD EPYC).", "Together these used 4.9 vCPU-hours."]}}